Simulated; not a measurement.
{"formula": "La2ScRh4Ga3", "space_group": "P-4m2", "property": "plasma frequency and Fermi velocity", "method": {"name": "r²SCAN", "program": "The DFT code and BoltzTraP2 26.3.1", "known_error": "In our tests on 28 metals, its plasma frequencies missed the measured ones by 13% in the median and were mostly too high, most of all in the magnets Fe and FeSn, at 1.7 and 2.6 times the measured."}, "notes": ["BoltzTraP2 interpolated the bands from 112 irreducible k-points. The sums over the Fermi surface are at 300 K, without spin–orbit coupling. The plasma frequency is Drude's, unscreened. All electrons are taken to have one mean free path λ, which isn't calculated. Correlations that make electrons heavier are left out."], "values": {"plasma_frequency_eV": 3.07, "rms_fermi_velocity_1e5_m_per_s": 3.33, "resistivity_times_mean_free_path_1e-16_ohm_m2": 18.3, "lowest_plasma_frequency_eV": 2.92, "highest_plasma_frequency_eV": 3.36, "resistivity_times_mean_free_path_along_best_axis_1e-16_ohm_m2": 16.4, "resistivity_times_mean_free_path_along_worst_axis_1e-16_ohm_m2": 19.5}, "structure": {"cell": {"a": 4.265, "c": 10.69}, "sites": [["La", "2g", 0, 0.5, 0.2702], ["Sc", "1a", 0, 0, 0], ["Rh", "1c", 0.5, 0.5, 0.5], ["Rh", "1d", 0, 0, 0.5], ["Rh", "2g", 0, 0.5, 0.8565], ["Ga", "1b", 0.5, 0.5, 0], ["Ga", "2g", 0, 0.5, 0.6175]], "relaxed_in": "r²SCAN", "starting_structure": "a calculated one from the Alexandria database"}, "ground_state": {"method": "r²SCAN", "program": "dft", "energy_above_hull_meV_per_atom": 48, "magnetic_order": "none"}, "notes_on_the_results": {"notes": ["The plasma frequency is 2.92 eV in the ab plane and 3.36 along c, with a root mean square of 3.07. On their own k-mesh, these sums have 0.63 states per eV and atom at the Fermi level.", "The resistivity times λ is 19.5 × 10⁻¹⁶ Ω m² in the ab plane and 16.4 along c, with a harmonic mean of 18.3."]}, "run_times": {"this_property": ["r²SCAN single point with band energies (10 atoms, 256 k-points, bands at 50 k-points): 31 s on 4 vCPUs (AMD EPYC).", "r²SCAN single point with band energies, 2 runs (10 atoms, 256 k-points): 15 s (bands at 112 k-points) and 33 s (bands at 320 k-points) on 16 vCPUs (AMD EPYC).", "BoltzTraP2, band interpolation and Boltzmann transport, 2 runs (10 atoms, 8 bands): 3 s (50 irreducible k-points) and 3 s (112 irreducible k-points) on 4 vCPUs (AMD EPYC).", "Together these used 15 vCPU-minutes."]}}